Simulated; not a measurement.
{"formula": "Y2InSi2", "space_group": "P4/mbm", "property": "orbital make-up of the electronic states", "method": {"name": "r²SCAN, with Löwdin's projections of the states", "program": "our DFT code", "known_error": "In our tests on 61 crystals, our DFT code and VASP agreed within 0.05 eV on a centre and 1 point on a share nine times in ten, but another choice of orbitals often changes a share by 10 to 60% of itself, and typically moves a centre by 0.1 eV, or by 0.3 for an early metal's d and 0.7 for a metal's p."}, "notes": ["Our DFT code projects the states on free atoms' orbitals, made orthogonal by Löwdin's method, and our own script averages over energy, so counts and shares are approximate.", "A shell's centre is the mean energy of the middle 80% of its filled states, over all its element's atoms, and its marks are the means around their 10% and 90% points. Its count includes its share of the bonds, so a formally empty shell has one too.", "Energies are from the Fermi level, and states are counted down to −17 eV. A shell may have gaps between its marks, so its centre is a mean and needn't be a level. Weight in a distant band can pull a mark far out, and the centre too.", "Densities of states are of both spins, and are converged to about 5%, except beside narrow peaks and in dips. Those at the Fermi level are averaged over about 0.1 eV, so beside a steep edge they take in its tail.", "The rest of the states lies in shells that aren't named, such as most elements' outer s, or in no orbital, as between the atoms. Most metals' empty p shells aren't projected on, so their neighbours' counts and shares take in part of that weight.", "The d shell of Y is wide enough to take in part of the neighbours' states, so its weight in the filled states and at the Fermi level can be too high.", "These states are calculated without spin–orbit coupling, which would split In 5p."], "values": {"filled_shells": {"Y 4d": {"electrons_per_atom": 2.2, "centre_eV": -2.65, "lower_mark_eV": -7.4, "upper_mark_eV": -0.5}, "In 5s": {"electrons_per_atom": 1.1, "centre_eV": -6.27, "lower_mark_eV": -9.0, "upper_mark_eV": -1.7}, "In 5p": {"electrons_per_atom": 2.1, "centre_eV": -3.5, "lower_mark_eV": -8.3, "upper_mark_eV": -1.3}, "Si 3p": {"electrons_per_atom": 2.9, "centre_eV": -3.3, "lower_mark_eV": -6.9, "upper_mark_eV": -1.3}}, "states_at_the_fermi_level_per_eV_per_atom": 0.31, "mean_states_per_eV_per_atom_in_ranges_from_the_fermi_level": {"−1.5 to 0 eV": 0.34, "−0.3 to 0 eV": 0.36, "0 to 0.3 eV": 0.38, "0 to 1.5 eV": 0.59}, "shares_at_the_fermi_level_percent": {"Y 4d": 49, "Si 3p": 19, "In 5s": 11, "In 5p": 8, "the rest": 12}, "states_at_the_fermi_level_per_eV_per_atom_of_its_element": {"Y 4d": 0.38, "In 5s": 0.18, "In 5p": 0.13, "Si 3p": 0.14}}, "structure": {"cell": {"a": 7.194, "c": 4.206}, "sites": [["Y", "4g", 0.1798, 0.6798, 0], ["In", "2b", 0, 0, 0.5], ["Si", "4h", 0.3844, 0.8844, 0.5]], "relaxed_in": "r²SCAN", "starting_structure": "a calculated one from the Alexandria database"}, "ground_state": {"method": "r²SCAN", "program": "our DFT code", "energy_above_hull_meV_per_atom": 8, "magnetic_order": "none"}, "notes_on_the_results": {"notes": ["Within 1.5 eV of the Fermi level the density of states, per eV and atom and averaged over about 0.1 eV, is highest (0.94) at +1.30 eV. Within 1.5 eV of the Fermi level it is lowest (0.21) at −0.85 eV."]}, "run_times": {"this_property": ["Our DFT code, r²SCAN single point with density of states (10 atoms, 225 k-points, 1,296-point k-mesh for the density of states): 13 s on 16 vCPUs (AMD EPYC)."]}}